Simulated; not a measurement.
{"formula": "K3TmSi2O7", "space_group": "P6_3/mcm", "property": "Bader charges", "method": {"name": "r²SCAN, with Bader's analysis of the density", "program": "our DFT code", "known_error": "In our tests on ten compounds of lanthanides with 4f in the core, our DFT code's charge on the lanthanide was 0.03 to 0.08 e higher than VASP's, and no other element's differed by more."}, "notes": ["Sites are numbered by element in the order of the structure's list, and are given only where an element's atoms differ by 0.05 e or more.", "A Bader charge is not an oxidation state: in a salt it's usually smaller, and in an alloy it also counts how the atoms share the space.", "Our own script averages the atoms' charges, and gives any maximum of the density on a bond between two like atoms of a non-metal or metalloid to those atoms.", "The remaining notes are on the crystal's structure and ground state.", "Tm is calculated as trivalent, with its 4f electrons held in the core, so their moment and levels are left out. Its PAW file is pslibrary's, regenerated with an added f projector that was set by agreement with VASP.", "Tm's empty 4f level may really lie below the conduction band, and narrow the gap.", "The gap in r²SCAN is usually too narrow, unless a real 4f level lies inside it."], "values": {"mean_charges_e": {"K": 0.85, "Tm": 2.26, "Si": 3.31, "O": -1.63}, "charges_of_unlike_sites_e": {"O1": -1.71, "O2": -1.62, "O3": -1.62}, "mean_basin_volumes_Å3": {"K": 19.3, "Tm": 12.5, "Si": 2.8, "O": 16.7}}, "structure": {"cell": {"a": 9.772, "c": 14.247}, "sites": [["K", "2b", 0, 0, 0], ["K", "4c", "1/3", "2/3", 0.25], ["K", "12k", 0.3321, 0, 0.0912], ["Tm", "2a", 0, 0, 0.25], ["Tm", "4d", "1/3", "2/3", 0], ["Si", "12k", 0.3423, 0, 0.6425], ["O", "6g", 0.5896, 0, 0.25], ["O", "12k", 0.1766, 0, 0.6488], ["O", "24l", 0.1565, 0.4786, 0.5907]], "relaxed_in": "r²SCAN", "starting_structure": "a measured one from the Crystallography Open Database"}, "ground_state": {"method": "r²SCAN", "program": "our DFT code", "energy_above_hull_meV_per_atom": 0, "magnetic_order_without_4f_moments": "none"}, "run_times": {"this_property": ["Our DFT code, r²SCAN single point with Bader charges (78 atoms, 48 k-points): 51 s on 16 vCPUs (AMD EPYC)."]}}